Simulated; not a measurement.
{"formula": "AgVO2(IO3)2", "space_group": "Pccn", "property": "a calculation that gave no result", "of": "relaxed structure and ground state", "method": {"name": "optB86b-vdW", "program": "VASP 6.6.1", "in_general": "The crystal is relaxed with density functional theory in VASP, a plane-wave PAW code, using optB86b-vdW, a nonlocal van der Waals functional, with spin. DFT starts from a learned potential's guess (PET-MAD or PET-OMat) where that lies near the starting structure, and from the starting structure too where the guess goes far. A few collinear magnetic orders are tried wherever a moment survives, and the relaxation keeps the starting symmetry unless such an order lowers it. All this is at 0 K, for perfectly ordered crystals, without zero-point energy, spin–orbit coupling or a Hubbard U. VASP gives the energies, forces and stresses, and our own optimiser moves the atoms and the cell, with the stress corrected for the finite cutoff."}, "notes": ["Its times may leave out other runs that it had begun."], "structure": {"relaxed_in": null, "starting_structure": "a measured one from the Crystallography Open Database", "before_relaxation": {"space_group": "Pccn", "cell": {"a": 10.709, "b": 17.599, "c": 14.286}, "sites": [["Ag", "8e", 0.2408, 0.135, 0.2419], ["Ag", "8e", 0.2472, 0.1305, 0.0127], ["V", "8e", 0.2363, 0.605, 0.2347], ["V", "8e", 0.2375, 0.6113, 0.9906], ["I", "8e", 0.0036, 0.5125, 0.3763], ["I", "8e", 0.014, 0.217, 0.6242], ["I", "8e", 0.0176, 0.7065, 0.6231], ["I", "8e", 0.0403, 0.0181, 0.3755], ["O", "8e", 0.0689, 0.1196, 0.6229], ["O", "8e", 0.0716, 0.1034, 0.1226], ["O", "8e", 0.1015, 0.1341, 0.8796], ["O", "8e", 0.1036, 0.1126, 0.3793], ["O", "8e", 0.107, 0.2466, 0.7253], ["O", "8e", 0.1085, 0.6657, 0.7213], ["O", "8e", 0.1101, 0.2498, 0.0274], ["O", "8e", 0.112, 0.5272, 0.2759], ["O", "8e", 0.1161, 0.5231, 0.4722], ["O", "8e", 0.1189, 0.6729, 0.5283], ["O", "8e", 0.1263, 0.6679, 0.024], ["O", "8e", 0.1288, 0.5194, 0.9771], ["O", "8e", 0.1345, 0.5142, 0.778], ["O", "8e", 0.1404, 0.674, 0.2209], ["O", "8e", 0.242, 0.6294, 0.8755], ["O", "8e", 0.2495, 0.5663, 0.1263]]}}, "notes_on_the_results": {"notes": ["It was stopped before it finished."]}, "run_times": {"this_calculation": ["The learned potential PET-OMat, first guess at the structure, which DFT may not use (192 atoms): 44 s on 4 vCPUs (AMD EPYC).", "VASP, optB86b-vdW single point, 2 runs (192 atoms, 2 k-points, spin-polarised, light settings): 2.5 to 5.4 h each on 32 vCPUs (AMD EPYC).", "The learned potential PET-OMat, finite-difference Hessian to precondition DFT's relaxation, 2 runs (192 atoms): 94 s each on 4 vCPUs (AMD EPYC).", "VASP, optB86b-vdW relaxation, unfinished, 2 runs (192 atoms, 2 k-points): 5.0 to 10 h each on 32 vCPUs (AMD EPYC).", "Together these used 735 vCPU-hours."]}}